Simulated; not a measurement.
{"formula": "Ce3Si2S8I", "space_group": "C2/c", "property": "effective masses", "method": {"name": "r²SCAN without spin–orbit coupling or phonons, as the bare bands' conductivity masses, averaged over each edge's carriers at 300 K", "program": "The DFT code and BoltzTraP2 26.3.1"}, "notes": ["A carrier's mass is the harmonic mean over directions.", "The distance to the next band is the least at one k-point, among the states within 0.1 eV of the edge.", "The masses are averaged over magnetic domains.", "A density-of-states mass is that of one band with both spins which would hold as many carriers.", "Spin–orbit coupling on its heavy atoms can change the masses markedly.", "The moments are held in their order, which a real crystal may have lost at 300 K. Another order, even of nearly the same energy, can halve or double a heavy mass.", "Values are capped at 50 mₑ. A heavier mass is only rough, and the interpolation's noise can make it far too light.", "Coordinates of k are in the reciprocal axes of the conventional cell.", "The remaining notes are on the crystal's structure and ground state.", "r²SCAN leaves the 4f electron of trivalent Ce at the Fermi level, which can make an insulator a metal. A partly filled 4f shell has several states in r²SCAN, and a calculation can end in one that is up to 0.1 eV per atom above the lowest.", "r²SCAN can choose the wrong magnetic order, or give one to a crystal that really has none."], "caution": "Some of these results are doubtful; see the notes after them.", "values": {"electron_mass_mₑ": "over 50", "electron_masses_by_direction_mₑ": {"along b": "over 50", "at 20° from the normal to the ab plane": "over 50", "at 11° from [10−1]": "over 50"}, "electron_density_of_states_mass_mₑ": 31, "effective_density_of_conduction_states_at_300_K_per_cm3": 4.4e+21, "conduction_bottom_at": "zone-boundary point k = (0.5, 0.5, −0.5)", "distance_to_the_next_conduction_band_of_its_spin_eV": 0.0, "distance_to_the_conduction_bottom_of_the_other_spin_eV": 0.08, "hole_mass_mₑ": "over 50", "hole_masses_by_direction_mₑ": {"at 10° from c": "over 50", "along b": "over 50", "at 10° from the normal to the bc plane": "over 50"}, "hole_density_of_states_mass_mₑ": 22, "effective_density_of_valence_states_at_300_K_per_cm3": 2.6e+21, "valence_top_at": "near k = (0.21, 0.52, −0.04)", "distance_to_the_next_valence_band_of_its_spin_eV": 0.0, "distance_to_the_valence_top_of_the_other_spin_eV": 0.02}, "structure": {"cell": {"a": 16.064, "b": 7.899, "c": 10.93, "beta": 97.71}, "sites": [["Ce", "4e", 0, 0.0963, 0.25], ["Ce", "8f", 0.1985, 0.3765, 0.6817], ["Si", "8f", 0.16, 0.0363, 0.0302], ["S", "8f", 0.0691, 0.1528, 0.5448], ["S", "8f", 0.1451, 0.2437, 0.1463], ["S", "8f", 0.1501, 0.098, 0.8407], ["S", "8f", 0.2187, 0.4313, 0.4146], ["I", "4e", 0, 0.5137, 0.25]], "relaxed_in": "r²SCAN", "starting_structure": "a measured one from the Crystallography Open Database"}, "ground_state": {"method": "r²SCAN", "program": "dft", "energy_above_hull_meV_per_atom": 0, "magnetic_order": "ferrimagnetic"}, "notes_on_the_results": {"notes": ["Those differ slightly, which adds to the error of any difference between the runs, and can by itself fail a check.", "The conduction band comes within 0.02 eV of its bottom at the zone-boundary point k = (1, 0, −0.5) too.", "Electrons, whose edge lies at the zone-boundary point k = (0.5, 0.5, −0.5): 460 mₑ along b, 550 at 20° from the normal to the ab plane and 660 at 11° from [10−1], with a harmonic mean of 540. Their band comes within 0.02 eV of that edge at the zone-boundary point k = (1, 0, −0.5), where the gap counts as direct. Their density-of-states mass, that of one band with both spins which would hold as many carriers as all their valleys do, is 31.2 mₑ. At the edge's own wavevector, the next band of its spin lies 0.01 eV higher. Among the states within 0.1 eV of the edge, that vertical distance falls to zero. The other spin's edge lies about 0.08 eV higher.", "The valence band comes within 0.02 eV of its top at the zone-boundary point k = (1, 0, −0.5) too.", "Holes, whose edge lies at a point near k = (0.21, 0.52, −0.04): 370 mₑ at 10° from c, 490 along b and 1100 at 10° from the normal to the bc plane, with a harmonic mean of 530. Their band comes within 0.02 eV of that edge at the zone-boundary point k = (1, 0, −0.5), where the gap counts as direct. Their density-of-states mass, that of one band with both spins which would hold as many carriers as all their valleys do, is 22.3 mₑ. At the edge's own wavevector, the next band of its spin lies 0.02 eV lower. Among the states within 0.1 eV of the edge, that vertical distance falls to zero. The other spin's edge lies about 0.02 eV lower.", "HSE06 puts the conduction bottom at Γ, so the electrons' masses may differ from these.", "HSE06 puts the valence top at Γ, so the holes' masses may differ from these.", "The gap of these bands, 0.94 eV, is well under HSE06's, 3.54, so their edges may be other states than the real ones, or have other shapes.", "The conduction band may be cerium's 4f, which r²SCAN misplaces.", "The interpolation failed our checks on a uniform k-mesh of 72 points, so these masses are from one of 576, with any finer points near the band edges.", "The remaining notes are on the crystal's structure and ground state.", "Beside the open 4f shell of trivalent Ce, the gap in r²SCAN usually opens at the 4f levels, and one of this size was typically a third of HSE06's in our tests."], "on_the_method": {"known_error": "We have no test on magnets or on bands as narrow as its electrons' and holes', whose masses depend strongly on the functional, and whose real carriers often hop as small polarons."}}, "run_times": {"this_property": ["r²SCAN single point with band energies, 7 runs (28 atoms, 64 k-points, spin-polarised): from 31 min (bands at 1 k-point) to 57 min (bands at 122 k-points) on 16 vCPUs (AMD EPYC), summing to 4.7 h.", "BoltzTraP2, band interpolation and Boltzmann transport, 2 runs (28 atoms, 24 bands): 5 s (38 irreducible k-points) and 57 s (146 irreducible k-points) on 4 vCPUs (AMD EPYC).", "BoltzTraP2, band interpolation and Boltzmann transport (28 atoms, 24 bands, 486 irreducible k-points): 2.9 min on 32 vCPUs (AMD EPYC).", "r²SCAN single point with band energies, 14 runs (28 atoms, 64 k-points, spin-polarised): from 2.6 min (bands at 7 k-points) to 7.7 min (bands at 320 k-points) on 16 vCPUs (AMD EPYC), summing to 66 min.", "Together these used 95 vCPU-hours."]}}